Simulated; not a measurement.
{"material": "amorphous As₃₀Sb₂₀Se₂₆.₅Te₂₃.₅", "family": "chalcogenide glasses", "design": {"Ge": 0, "As": 30, "Sb": 20, "Si": 0, "Ga": 0, "chalcogens": {"Se": 53, "Te": 47}}, "nominal_atomic_percent": {"As": 30, "Sb": 20, "Se": 26.5, "Te": 23.5}, "method": "A learned potential (a NEP fitted to r²SCAN-D3) cooled 16 melts of about 400 atoms from 1400 K at 0.5 K/ps in LAMMPS. The melts were cooled under 0.1 GPa, which was then released. The densities and neighbours are the potential's, at 300 K, over the 16 that stayed amorphous. The mean coordination counts an atom's neighbours, which lie within 1.18 times the sum of the covalent radii. The neighbours are counted in the same way. The rest are means over small cells, which the potential quenched faster. r²SCAN-D3 in the DFT code relaxed the atoms without spin, in a cell whose volume the potential had set, and HSE06 was run on the result. A gap lies between a cell's highest filled and lowest empty levels at Γ. The gap without tail states leaves about four orbitals per hundred atoms out of each band. The formation energy is from the elements' crystals, with no correction. The quench is many orders of magnitude faster than any real melt's, and the glass has no hydrogen or pores, so a deposited film may be denser or lighter. This composition may crystallise or unmix when it is really melted. In tests r²SCAN-D3 lowered the potential's resting cells by 20 to 75 meV/atom, so the potential's structures are approximate. No glass with Sb and without Ge was compared with measurements. In such selenides this potential has given Sb four Se at 2.72 Å, where measured Ge–Ga–Sb–Se glasses have three at 2.58 Å, so this network may be its artefact.", "check_against_measurements": {"summary": "This method's density was compared with 44 bulk chalcogenide glasses. It was 5% low on average and 12% low at worst, and a change between any two was off by 4.4% (root mean square). Between like glasses of one series it did no better than keeping the volume of an atom constant. The error follows the composition, for a reason that is unchecked. Ge–As–Se glasses with at most 25% Ge and at least 60% Se were 6 to 10% too light and GeS₂ 12%, while selenides with 33 to 40% Ge were within 2%, glasses with Ga within about 3%, and tellurides 0 to 5% too light. The number density is the same quantity over the known mean mass, so it has the same errors. No deposited film was compared, and nor was any gap, formation energy or coordination number.", "properties": {"density": {"bar": "met", "least_change_taken_as_resolved": "13%"}, "number density": {"bar": "met", "least_change_taken_as_resolved": "13%"}}}, "density_g_per_cm3": {"mean": 5.174, "standard_error": 0.008}, "atoms_per_nm3": {"mean": 31.878, "standard_error": 0.047}, "mean_coordination": {"mean": 2.682, "standard_error": 0.01}, "formation_energy_ev_per_atom": {"mean": -0.003, "standard_error": 0.002}, "r2scan_gap_ev": {"mean": 0.501, "standard_error": 0.061}, "r2scan_gap_without_tail_states_ev": {"mean": 1.234, "standard_error": 0.019}, "hse06_gap_ev": {"mean": 0.74, "standard_error": 0.084}, "hse06_gap_without_tail_states_ev": {"mean": 1.581, "standard_error": 0.02}, "each_glass_density_g_per_cm3": [5.211, 5.154, 5.236, 5.18, 5.143, 5.212, 5.152, 5.165, 5.15, 5.165, 5.161, 5.133, 5.138, 5.2, 5.181, 5.202], "neighbours": {"As": {"As": {"number": 1.5, "distance_angstrom": 2.512}, "Sb": {"number": 0.202, "distance_angstrom": 2.765}, "Se": {"number": 0.635, "distance_angstrom": 2.431}, "Te": {"number": 0.724, "distance_angstrom": 2.676}}, "Sb": {"As": {"number": 0.302, "distance_angstrom": 2.765}, "Sb": {"number": 0.031, "distance_angstrom": 3.004}, "Se": {"number": 1.814, "distance_angstrom": 2.68}, "Te": {"number": 1.259, "distance_angstrom": 2.951}}, "Se": {"As": {"number": 0.719, "distance_angstrom": 2.431}, "Sb": {"number": 1.369, "distance_angstrom": 2.68}, "Te": {"number": 0.012, "distance_angstrom": 2.64}}, "Te": {"As": {"number": 0.924, "distance_angstrom": 2.676}, "Sb": {"number": 1.071, "distance_angstrom": 2.951}, "Se": {"number": 0.013, "distance_angstrom": 2.64}, "Te": {"number": 0.229, "distance_angstrom": 2.904}}}, "small_cells": {"asked": 6, "relaxed": 6, "with_hse06": 6, "whose_relaxation_ended_early": 0, "with_crystalline_order": 0}, "run_times": ["a learned potential's quench at 0.5 K/ps in LAMMPS, 4 melts to a run, 4 runs (400 atoms): 5,860 to 7,628 s each on 4 vCPUs (AMD EPYC).", "a learned potential's quench of 6 small cells in LAMMPS (80 atoms): 245 s on 4 vCPUs (AMD EPYC).", "r²SCAN-D3 relaxation, 6 runs (79 to 81 atoms): 194 to 709 s each on 16 vCPUs (AMD EPYC, Intel Xeon).", "r²SCAN-D3 single point, 6 runs (79 to 81 atoms): 14 to 29 s each on 16 vCPUs (AMD EPYC, Intel Xeon).", "HSE06 single point, 6 runs (79 to 81 atoms): 28 to 95 s each on 16 vCPUs (AMD EPYC, Intel Xeon)."]}